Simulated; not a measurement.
{"formula": "CaPdP2O7", "space_group": "Imma", "property": "point defect", "of": {"defect": "O vacancy", "site": ["O", "16j", 0.2192, 0.1374, 0.4434]}, "method": {"name": "DD-RSH-CAM supercell at one k-point, with the atoms held where r²SCAN left them after a search in PBEsol, and corrected for its size", "program": "VASP 6.6.1, with our DFT code for the band gap and the permittivities, and pydefect 0.10.1 for the correction", "known_error": "Seven anion vacancies' levels were 0.2 eV from measured ones on average."}, "notes": ["VASP then ran DD-RSH-CAM on one of the defect's structures and on the perfect cell, with the atoms held. Those are the states that were stable in r²SCAN or might become so, and the hybrid hasn't tested any other charge. The valence-band top is the perfect cell's highest level, moved by r²SCAN's step from its k-point to the true top, and the gap of 5.0 eV is DD-RSH-CAM's by our DFT code. DD-RSH-CAM's share of exact exchange falls from 100% at short range to 30% at long range, which is the inverse of the crystal's electronic permittivity, and is half way between at 0.3 Å. Where a band edge is made of d levels whose shell isn't full, DD-RSH-CAM's gap can be far too wide: by 1 to 3 eV in the monoxides from MnO to NiO (Liu et al., 2020, J. Phys.: Condens. Matter 32, 015502). In our tests it is 0.7 eV too wide in TiO₂, whose shell is empty, and in LiCoO₂, whose cobalt has no moment, it is 6.5 eV where HSE06 gives 4.2.", "Only the nearest neighbours are listed, so longer bonds may be left out."], "caution": "Some of these results are doubtful; see the notes after them.", "values": {"host_band_gap_eV": 5.04, "stable_charges": [0], "further_charges_may_be_stable": true, "transition_levels": []}, "structure": {"cell": {"a": 5.873, "b": 12.963, "c": 7.26}, "sites": [["Ca", "4a", 0, 0, 0], ["Pd", "4c", 0.25, 0.25, 0.25], ["P", "8h", 0, 0.1398, 0.5616], ["O", "4e", 0, 0.25, 0.6632], ["O", "8h", 0, 0.0574, 0.7031], ["O", "16j", 0.2192, 0.1374, 0.4434]], "relaxed_in": "r²SCAN", "starting_structure": "a calculated one from the Materials Cloud three-dimensional crystals database, as copied in the data set Massive Atomic Diversity"}, "ground_state": {"method": "r²SCAN", "program": "our DFT code", "energy_above_hull_meV_per_atom": 0, "magnetic_order": "none"}, "notes_on_the_results": {"notes": ["Charges from +2 to 0 were calculated, in a supercell of 110 atoms whose images lie 11.5 Å apart. There, at one mean-value k-point, away from Γ, VASP relaxed six defect structures with PBEsol, and then, with r²SCAN, the best at each charge that the defect held. A relaxation stops, often at its first step in the second functional, once it is predicted to gain under 4 meV more in the first or 8 meV in the second, and that gain is counted. One that runs out of steps may have up to 50 meV left. The size correction (after Kumagai and Oba) uses a static permittivity of 6.6 to 15.7 by axis. Of three sites it is on the one that is lowest at a charge of +2, by 0.64 and 0.66 eV in PBEsol. Its other charges were started only there, and on another site its levels may differ.", "The defect is neutral at every Fermi level, with no level found in the gap. No positive state was found to be stable in the gap. No negative state was found to be stable in the gap.", "Counting from the valence-band top, the study from r²SCAN's energies, in HSE06's gap of 2.4 eV, has no level in the gap.", "At a charge of 0, one O atom nearby moves 1.2 Å, to lie between two empty sites, and then has 1 P at 1.49 Å.", "At a charge of 0, DD-RSH-CAM leaves a force of 0.9 eV/Å, net of any in the perfect cell, on an atom, so that state might gain up to some tenths of an eV by relaxing.", "No run was made at a negative charge, since the search stops where PBEsol shows no level of the defect's own for more electrons, so such a state isn't ruled out.", "The remaining notes are on the crystal's structure and ground state.", "In our tests on compounds of Rh, Ir, Pd, Pt or Au with oxygen or a halogen, so narrow a gap in r²SCAN was typically 45 to 65% narrower than HSE06's, which may itself be too wide."]}, "run_times": {"this_property": ["Our DFT code, r²SCAN DFPT permittivity and Born charges with their ground state (22 atoms, 135 k-points, further k-points of its own for the field's response): 2.7 min on 16 vCPUs (AMD EPYC).", "Our DFT code, RPA@r²SCAN dielectric matrix at one q-point with its ground state (22 atoms, 4 k-points, 1,153 empty bands, 150 eV screening cutoff): 24 s on 16 vCPUs (AMD EPYC).", "Our DFT code, DD-RSH-CAM single point (22 atoms, 75 k-points): 3.4 min on 16 vCPUs (Intel Xeon).", "Our DFT code, DD-RSH-CAM's screened stand-in single point with band energies (22 atoms, 75 k-points, bands at 2 k-points): 4.5 min on 16 vCPUs (Intel Xeon).", "Our DFT code, r²SCAN single point (22 atoms, 32 k-points): 9 s on 4 vCPUs (AMD EPYC).", "Our DFT code, HSE06 single point with band energies (22 atoms, 75 k-points, bands at 2 k-points): 2.6 min on 16 vCPUs (AMD EPYC).", "Our DFT code, r²SCAN single point with band energies (22 atoms, 75 k-points, bands at 4 k-points): 14 s on 4 vCPUs (AMD EPYC).", "Our DFT code, r²SCAN DFPT Γ-point phonons, permittivity and Born charges with their ground state (22 atoms, 135 k-points, further k-points of its own for the field's response): 3.1 min on 16 vCPUs (AMD EPYC).", "pydefect, finite-size charge corrections, 5 runs: 3 s each on 4 vCPUs (AMD EPYC), summing to 15 s.", "Its runs, timed or not, include those on the perfect crystal, and the semilocal search for the defect's structures."]}}